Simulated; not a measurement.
{"formula": "ZrCo", "space_group": "Pm-3m", "property": "relaxed structure and ground state", "method": {"name": "PBE", "program": "dft", "in_general": "The crystal is relaxed with density functional theory in a plane-wave PAW code, using PBE, a GGA functional, with spin. DFT starts from a learned potential's guess (PET-MAD or PET-OMat) where that lies near the starting structure, and from the starting structure too where the guess goes far. A few collinear magnetic orders are tried wherever a moment survives, and the relaxation keeps the starting symmetry unless such an order lowers it. All this is at 0 K, for perfectly ordered crystals, without zero-point energy, spin–orbit coupling, a Hubbard U or long-range dispersion forces."}, "values": {"volume_Å3_per_atom": 16.3, "density_g_per_cm3": 7.65, "formation_energy_eV_per_atom": -0.307, "band_gap_eV": 0.0, "magnetic_order": "antiferromagnetic", "net_spin_moment_μB_per_formula_unit": 0.0, "largest_atomic_spin_moment_μB": 1.03}, "structure": {"cell": {"a": 3.195}, "sites": [["Zr", "1a", 0, 0, 0], ["Co", "1b", 0.5, 0.5, 0.5]], "relaxed_in": "PBE", "starting_structure": "a measured one from the Crystallography Open Database", "before_relaxation": {"space_group": "Pm-3m", "cell": {"a": 3.194}, "sites": [["Zr", "1a", 0, 0, 0], ["Co", "1b", 0.5, 0.5, 0.5]]}}, "measured": ["Measured at an unlisted temperature: a = 3.194 Å (Vestnik Moskovskogo Universiteta, Khimiya 23, 35, 1968; COD 1524036). The relaxed volume is 0.1% larger."], "notes_on_the_results": {"notes": ["Relaxed ZrCo: space group Pm-3m, 2 atoms in the primitive cell, 16.30 Å³ per atom, 7.65 g/cm³", "Neighbours: Zr has 8 Co at 2.77 Å and 6 Zr at 3.19 Å. Co has 8 Zr at 2.77 Å and 6 Co at 3.19 Å.", "Formation energy: −0.307 eV per atom, from hcp Zr (space group P6_3/mmc) and ferromagnetic hcp Co (space group P6_3/mmc).", "Magnetism: undecided, since the lowest states are too close to rank with confidence. One has a net moment of 0.9 μB per formula unit, and the results here are for another, which is antiferromagnetic, with no net moment. Spins are opposed in 1/6 of the Co–Co pairs at 3.19 Å and in 1/3 at 4.52 Å. The spins form (100) layers 3.2 Å apart, two up and two down. The moments within atomic spheres, whose radii are about 0.4 of each atom's shortest bond and so grow with it, are Zr ±0.08 and 0.00; Co ±1.03 μB.", "This is the lowest state found from six collinear starts. On the structure relaxed from parallel spins, rougher runs with fewer k-points give the states these energies in meV per Co, by the share of Co–Co pairs that are opposed: parallel, 0; this order (1/6 at 3.20 Å), +5.1; all at 3.20 Å (0.8 μB on Co), +19.4; 2/3 at 3.20 Å, +24. With each relaxed and with the full k-points, this state lies 2.0 meV per Co below parallel spins. The list leaves out further states, from +29 up.", "This order strains the crystal by up to 1.8% and shifts atoms by up to 0.01 Å, which is averaged out in the structure above.", "Band gap (PBE): none, so it is a metal. The density of states at the Fermi level, averaged over about 0.1 eV, is 0.66 per eV per atom."]}, "run_times": {"this_calculation": ["The learned potential PET-OMat, first guess at the structure, which DFT may not use (2 atoms): 5 s on 4 vCPUs (AMD EPYC).", "PBE single point, 10 runs: from 1 s (2 atoms, 13×13×13 k-mesh, light settings) to 19 s (8 atoms, 512 k-points, spin-polarised, light settings) on 4 vCPUs (AMD EPYC), summing to 65 s.", "PBE single point (8 atoms, 1,728 k-points, spin-polarised): 9 s on 16 vCPUs (AMD EPYC).", "PBE relaxation, 5 runs (spin-polarised): from 11 s (4 atoms, 8×8×8 k-mesh, 4 steps) to 56 s (8 atoms, 256 k-points, 7 steps) on 4 vCPUs (AMD EPYC), summing to 2.2 min.", "PBE single point with band energies (8 atoms, 1,728 k-points, bands at 198 k-points, spin-polarised): 15 s on 16 vCPUs (AMD EPYC).", "Together these used 20 vCPU-minutes."]}}